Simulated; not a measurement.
{"title": "On bare bixbyite In₂O₃(111), one In atom takes 2 acac", "sort": "removal by an acid", "process": "A model of a step in thermal atomic layer etching. Materials and reagents are varied systematically, so this pair needn't be a known or workable etch.", "surface": "bare bixbyite In₂O₃(111). The reacting atom is one of the top In atoms, chosen for its low coordination. It starts with 5 O as neighbours.", "notation": "Each energy is that of its equation's right side less the left, so it's negative where energy is released. What isn't in square brackets is a gas. acac is acetylacetonate.", "series": [{"series": "On oxides, a metal atom takes 2 acac", "what_changes": "the surface", "here": "bare bixbyite In₂O₃(111)"}, {"series": "On the (111) face of a bixbyite oxide, a metal atom takes 2 acac", "what_changes": "the compound", "here": "In₂O₃"}, {"series": "On bare bixbyite In₂O₃(111), one In atom takes 2 of an anionic ligand", "what_changes": "the ligand", "here": "acac"}, {"series": "On bare bixbyite In₂O₃(111), one In atom takes one acac after another", "what_changes": "their number", "here": 2}], "method": {"slab": "The slab was cut from the bulk crystal, with 3 trilayers, of which the lowest is held. Its back is bare and relaxed. For this record DFT relaxed all but the 40 held atoms of the slab's 120 (In₄₈O₇₂), in a periodic cell of 14.32 by 14.32 Å at 120° (1.78 nm²) that is 27.5 Å high.", "dft": "Plane-wave PAW DFT in our DFT code, with a cutoff of 570 eV (around which the plane waves fade out), the Γ point alone, Gaussian smearing of 0.02 eV and a dipole correction. Each gas is one molecule in a box, at the same cutoff. Structures were converged on r²SCAN+rVV10's own forces, to 0.03 eV/Å unless a doubt says otherwise, by our optimiser, in which a learned potential only chooses the next point. Each energy is then a single point with a search for lower electronic states, magnetic ones included. The values in HSE06-D3(BJ), rev-vdW-DF2, RPBE and ωB97M-V are such single points on r²SCAN+rVV10's structures, and not those methods' own minima or saddles. RPBE has no dispersion term, so can put a state that dispersion binds, as it does a large adsorbed molecule, far too high.", "search": "Each changed surface was searched with the potential PET-MAD-S 1.6, learned from r²SCAN without spin, with D3(BJ) added, in 528 relaxations from random starts, short hot dynamics, ligands placed anew, hops of anions and hops of protons. Only forms in which every ligand is whole and bonded to the reacting atom, and no other metal atom has moved by over 1.6 Å, were counted. Those counts include a deeper search, from new starts and with more moves of anions, for the surface with 1 acac on its In atom and 1 H on its O atoms and the surface with 2 acac on its In atom and 2 H on its O atoms. More starts were then made from these states' forms and their relatives' (with other ligands, or more or fewer, on this slab or a like one), and most were first relaxed and ranked with a second learned potential. Such a start led DFT to the given form of [the surface with 2 acac on its In atom and 2 H on its O atoms]. This record's counts and times leave out that ranking, and the starts that weren't kept. Molecules' shapes and spins were searched with the learned potential OrbMol-v2. DFT relaxed the lowest one or few of each, and its own lowest is given. A lower form may exist."}, "known_errors": ["This sort missed our check against whether acetylacetone etches oxide powders continuously, a little or not at all, which tests only an order. Over 9 cases, the energy of an atom's whole removal from one flat face in r²SCAN+rVV10 put 7 of 20 like pairs (35%) in the measured order, where the mark was 75% and chance gives 50%. So these energies alone don't tell which oxides an acid etches. No other acid was tested. Split afterwards, 4 of 6 pairs of one valence were right, but only 3 of the other 14. The likely reason is that these energies lack the entropy of the gas that is used up, and so favour a metal that takes more ligands.", "A search with twice the effort and another seed led DFT to a form of one of the changed surfaces over 0.1 eV lower in 11 of 46 repeated cases (by up to 1.33 eV). Those repeats were made without any deeper search. On halides, slabs with 1.5 to 2.1 times the atoms changed 12 cases' energies by 0.076 eV on average (2.1% of their mean size), and by at most 0.22. VASP, on the same structures and where it found the same total moments, changed 26 cases' energies by 0.035 eV on average (1.3% of their mean size), and by at most 0.18. A finer k-mesh changed 24 cases' energies by 0.007 eV on average (0.2% of their mean size), and by at most 0.08.", "With two or more ligands on the atom, one search alone can miss a far lower form. ", "Molecules and crystals passed our check of the changes between like cases, against measured or tabulated enthalpies, which include the vibrations that these energies lack. r²SCAN+rVV10's mean errors, with their shares of the enthalpies' mean size, were 0.17 eV (5%) for 19 sublimations of halides, 0.10 eV (9%) for 13 gaseous dimers and adducts, 0.31 eV (33%) for 9 gas reactions that each exchange two to four F for Cl (half of it from InF₃ alone) and 0.33 eV (35%) for 4 reactions that form gaseous acetylacetonates. In the first two groups its values mostly lie above the enthalpies. On r²SCAN+rVV10's structures the four shares were 4, 8, 50 and 52% in HSE06-D3(BJ); 11, 10, 39 and 46% in rev-vdW-DF2; 43, 42, 41 and 53% in RPBE; 4, 5, 35 and 24% in ωB97M-V.", "Energies are electronic ones, extrapolated to no smearing, with no zero-point, thermal or entropy terms and no spin–orbit coupling. They hold for this slab and coverage, and the slab's size wasn't varied for this case.", "These are differences between minima. No barrier was calculated, nor any decomposition of the ligands, and each gas is the one written molecule, though some would condense or form larger ones."], "values": [{"quantity": "energy to take up the last ligand from its acid", "definition": "[the surface with 1 acac on its In atom and 1 H on its O atoms] + Hacac → [the surface with 2 acac on its In atom and 2 H on its O atoms]", "eV": {"r²SCAN+rVV10": -1.39, "HSE06-D3(BJ)": -1.33, "rev-vdW-DF2": -0.85, "RPBE": 0.55, "ωB97M-V": -1.52}, "agreement": "The 4 methods with dispersion agree on the sign, and span 0.67 eV, or 48% of r²SCAN+rVV10's value. RPBE, without dispersion, has the opposite sign to r²SCAN+rVV10."}], "notes": ["In the search for the surface with 1 acac on its In atom and 1 H on its O atoms, DFT met a form 0.45 eV lower in which a ligand was no longer bonded to the reacting atom. That form was passed over, so the state may be metastable.", "With 1 acac, a ligand is mainly bonded to a neighbouring In atom.", "In the search for the surface with 2 acac on its In atom and 2 H on its O atoms, the learned potential met a form 1.09 eV below the given one, in which a ligand was no longer bonded to the reacting atom, and which DFT didn't calculate. That form was passed over, so the state may be metastable.", "With 2 acac, 1 of the surface's own O has changed site. That state's energy includes this, on which the methods can differ much."], "states": {"about": "All of these are r²SCAN+rVV10's, unless a key names another method. An atom's number is its place in the cell, and a bonded neighbour is any atom within about 1.3 times the sum of the covalent radii. A slab's gap and edges are those of the whole thin slab at its k-points, surface states and underside included, so they aren't the material's own. The dipole is the whole cell's, and is positive where its positive end is on top. Numbers differ from state to state. Positions are those of the reacting atom, its ligands and their bonded neighbours, or of the atoms around a vacancy, with the vacuum along +z.", "each": [{"state": "the starting surface", "formula": "In₄₈O₇₂", "bonded_neighbours_Å": {"In107": "O116 2.10, O78 2.13, O109 2.13, O110 2.15, O89 2.30"}, "bonds_that_tie_it_to_the_surface_Å": {"In107": [2.1, 2.13, 2.13, 2.15, 2.3]}, "bader_charges_e": {"In107": 1.91}, "gap_eV": {"r²SCAN+rVV10": 1.42, "HSE06-D3(BJ)": 2.39}, "band_edges_from_the_vacuum_eV": {"r²SCAN+rVV10": {"highest_filled": -6.51, "lowest_empty": -5.09}, "HSE06-D3(BJ)": {"highest_filled": -7.19, "lowest_empty": -4.8}}, "dipole_e_Å": 0.0, "positions_Å": "O78 5.51 3.12 10.99; O89 3.23 4.23 12.35; In107 5.17 3.21 13.09; O109 6.97 2.15 13.48; O110 5.53 5.29 13.48; O116 3.66 1.83 13.58"}, {"state": "the surface with 1 acac on its In atom and 1 H on its O atoms", "formula": "In₄₈C₅H₈O₇₄", "other_starts_relaxed_by_dft_lie_higher_by_eV": [0.17, 0.4], "bonded_neighbours_Å": {"In107": "O116 2.08, O110 2.14, O109 2.16, O78 2.16, O89 2.32", "H121": "O119 0.96"}, "bonds_that_tie_it_to_the_surface_Å": {"In107": [2.08, 2.14, 2.16, 2.16, 2.32]}, "ligands'_bonds_to_metal_atoms_Å": ["acac: O122–In105 2.45, O122–In107 2.71, O128–In94 2.20"], "rise_from_its_starting_place_Å": 0.03, "bader_charges_e": {"In107": 1.94, "O122": -1.25, "O128": -1.25, "sum over the ligands": -0.76}, "gap_eV": {"r²SCAN+rVV10": 1.45, "HSE06-D3(BJ)": 2.19}, "dipole_e_Å": 0.61}, {"state": "the surface with 2 acac on its In atom and 2 H on its O atoms", "formula": "In₄₈C₁₀H₁₆O₇₆", "other_starts_relaxed_by_dft_lie_higher_by_eV": [0.19, 0.2, 0.25, 0.36], "bonded_neighbours_Å": {"In107": "O116 2.09, O110 2.10, O78 2.15, O89 2.20, O137 2.28, O129 2.48", "H121": "O109 0.96", "H122": "O120 0.96"}, "bonds_that_tie_it_to_the_surface_Å": {"In107": [2.09, 2.1, 2.15, 2.2]}, "ligands'_bonds_to_metal_atoms_Å": ["acac: O123–In99 2.16, O129–In106 2.40, O129–In107 2.48", "acac: O137–In107 2.28, O143–In102 2.19"], "rise_from_its_starting_place_Å": 0.09, "bader_charges_e": {"In107": 1.96, "O123": -1.25, "O129": -1.26, "O137": -1.25, "O143": -1.25, "sum over the ligands": -1.42}, "gap_eV": {"r²SCAN+rVV10": 1.47, "HSE06-D3(BJ)": 2.36}, "band_edges_from_the_vacuum_eV": {"r²SCAN+rVV10": {"highest_filled": -5.42, "lowest_empty": -3.94}, "HSE06-D3(BJ)": {"highest_filled": -6.02, "lowest_empty": -3.66}}, "dipole_e_Å": 1.06, "positions_Å": "O78 5.58 3.07 11.12; O89 3.19 4.20 12.33; In99 7.21 -0.13 12.92; In102 3.62 6.25 12.97; In105 1.78 2.71 13.06; In106 9.19 3.01 13.02; In107 5.02 3.34 13.18; O109 10.28 8.13 14.32; O110 5.55 5.36 13.39; O116 3.71 1.74 13.41; O120 1.74 -1.04 14.07; H121 10.20 8.02 15.27; H122 1.81 -0.93 15.02; O123 8.16 -0.41 14.84; C124 8.21 0.20 15.94; C125 8.86 -0.56 17.06; C126 7.78 1.52 16.19; C127 7.34 2.51 15.33; C128 7.27 3.91 15.85; O129 7.12 2.33 14.03; H130 8.34 -1.51 17.19; H131 8.88 -0.01 18.00; H132 9.88 -0.81 16.76; H133 7.92 1.85 17.21; H134 6.49 4.49 15.36; H135 8.23 4.39 15.64; H136 7.10 3.91 16.93; O137 4.47 3.44 15.39; C138 3.37 2.95 15.75; C139 3.39 1.64 16.49; C140 2.11 3.59 15.57; C141 1.94 4.97 15.34; C142 0.58 5.55 15.65; O143 2.84 5.77 14.96; H144 3.73 1.82 17.52; H145 2.40 1.18 16.54; H146 4.11 0.97 16.01; H147 1.24 3.06 15.94; H148 0.49 6.54 15.20; H149 -0.24 4.90 15.34; H150 0.49 5.68 16.74"}, {"state": "Hacac", "formula": "C₅H₈O₂", "bonded_neighbours_Å": {"H1": "O8 1.03"}, "bader_charges_e": {"H1": 0.65, "O8": -1.2}}]}, "run_times": ["r²SCAN+rVV10 relaxation in our DFT code, with the learned potential PET-MAD choosing the steps, 10 runs (120 to 150 atoms): 43 to 717 s each on 16 vCPUs (AMD EPYC, AMD EPYC 9755, Intel Xeon).", "r²SCAN+rVV10 single point in our DFT code, with a search for lower electronic states, 10 runs (120 to 150 atoms): 70 to 222 s each on 16 vCPUs (AMD EPYC, AMD EPYC 9755).", "search for low forms with the learned potential PET-MAD and D3(BJ), 5 runs (122 to 150 atoms): 1,758 to 6,177 s each on 16 vCPUs (AMD EPYC, Intel Xeon).", "search for low forms with the learned potential PET-MAD and D3(BJ), 2 runs (120 to 122 atoms): 1,525 to 2,192 s each on 32 vCPUs (AMD EPYC).", "rev-vdW-DF2 single point in our DFT code, with a search for lower electronic states, 3 runs (120 to 150 atoms): 56 to 131 s each on 16 vCPUs (AMD EPYC, AMD EPYC 9755, Intel Xeon).", "RPBE single point in our DFT code, with a search for lower electronic states, 3 runs (120 to 150 atoms): 35 to 140 s each on 16 vCPUs (AMD EPYC, AMD EPYC 9755).", "HSE06-D3(BJ) single point in our DFT code, with a search for lower electronic states, 2 runs (120 to 150 atoms): 15 to 19 s each on one H100.", "ωB97M-V single point in our DFT code, with a search for lower electronic states, 2 runs (120 to 135 atoms): 31 to 46 s each on one H200.", "HSE06-D3(BJ) single point in our DFT code, with a search for lower electronic states (135 atoms): 22 s on one H200.", "ωB97M-V single point in our DFT code, with a search for lower electronic states (150 atoms): 68 s on one H100.", "search for a molecule's low forms with the learned potential OrbMol-v2 (15 atoms): 105 s on 8 vCPUs (AMD EPYC).", "r²SCAN+rVV10 relaxation of a molecule in our DFT code, with the learned potential OrbMol-v2 choosing the steps (15 atoms): 28 s on 16 vCPUs (AMD EPYC).", "r²SCAN+rVV10 single point of a molecule in our DFT code, with a search for lower electronic states (15 atoms): 48 s on 8 vCPUs (AMD EPYC).", "rev-vdW-DF2 single point of a molecule in our DFT code, with a search for lower electronic states (15 atoms): 30 s on 8 vCPUs (AMD EPYC).", "RPBE single point of a molecule in our DFT code, with a search for lower electronic states (15 atoms): 18 s on 8 vCPUs (AMD EPYC).", "HSE06-D3(BJ) single point of a molecule in our DFT code, with a search for lower electronic states (15 atoms): 13 s on one H200.", "ωB97M-V single point of a molecule in our DFT code, with a search for lower electronic states (15 atoms): 21 s on one H200."]}